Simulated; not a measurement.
{"formula": "Lu2(CN2)3", "space_group": "R-3c", "property": "band gap", "method": {"name": "HSE06, without phonons or spin–orbit coupling, but for the values that name the coupling", "program": "dft"}, "notes": ["HSE06's band edges were sought on its k-mesh, at points where the ground state's bands lie at or near their edges, and where its own levels pointed to a narrower gap. So a place that symmetry doesn't fix is usually taken from those bands, and is only rough.", "Coordinates of k are in the reciprocal axes of the conventional cell."], "structure": {"cell": {"a": 6.269, "c": 29.46}, "sites": [["Lu", "12c", 0, 0, 0.1641], ["C", "18e", 0.2965, 0, 0.25], ["N", "36f", 0.0042, 0.4099, 0.9559]], "relaxed_in": "r²SCAN", "starting_structure": "a measured one from the Crystallography Open Database"}, "values": {"band_gap_eV": 5.41, "gap_type": "indirect", "valence_top_at": "near k = (0.12, 0.44, 1)", "conduction_bottom_at": "near k = (0.26, 0, 0.44)", "least_direct_gap_eV": 5.5, "least_direct_gap_at": "near k = (0.01, 0.37, 1.01)", "band_gap_with_spin_orbit_eV": 5.37}, "ground_state": {"method": "r²SCAN", "program": "dft", "energy_above_hull_meV_per_atom": 0, "band_gap_eV": 4.51, "magnetic_order": "none"}, "notes_on_the_results": {"notes": ["The gap with spin–orbit coupling is HSE06's, less the 0.04 eV that the coupling takes from the gap in r²SCAN on this structure."], "on_the_method": {"known_error": "In our tests on crystals other than halides to which it gave 4 to 6 eV, HSE06 missed 14 measured band gaps by 0.4 eV on average, nearly always too narrow, and 28 edges of absorption by as much, either way."}}, "run_times": {"this_property": ["HSE06 single point with band energies (22 atoms, 25 k-points, bands at 7 k-points): 38 s on 16 vCPUs (AMD EPYC).", "r²SCAN+SOC single point with band energies (22 atoms, 32 k-points, with a search for the band edges over many further k-points): 16 s on 16 vCPUs (AMD EPYC).", "Together these used 14 vCPU-minutes.", "Of these, the runs added for a study of the band edges with spin–orbit coupling (methods run: r²SCAN+SOC) used 4.3 vCPU-minutes.", "A calculation may also rest on runs that weren't added for it."]}}